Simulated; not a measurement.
{"formula": "CsKGeSeS2", "space_group": "C2/m", "property": "effective masses", "method": {"name": "r²SCAN+rVV10 without spin–orbit coupling or phonons, as the bare bands' conductivity masses, averaged over each edge's carriers at 300 K", "program": "The DFT code and BoltzTraP2 26.3.1", "known_error": "In our tests against HSE06 with spin–orbit coupling, r²SCAN's mean masses were 8% off for the electrons of 12 semiconductors and 13% off for the holes of nine, which were mostly too light."}, "notes": ["A carrier's mass is the harmonic mean over directions.", "The distance to the next band is the least at one k-point, among the states within 0.1 eV of the edge.", "Coordinates of k are in the reciprocal axes of the conventional cell.", "The remaining notes are on the crystal's structure and ground state.", "The gap in r²SCAN+rVV10 is typically 20 to 30% too narrow, by our tests."], "structure": {"cell": {"a": 13.661, "b": 6.949, "c": 9.987, "beta": 127.52}, "sites": [["Cs", "4i", 0.2087, 0, 0.8327], ["K", "4i", 0.422, 0, 0.6365], ["Ge", "4i", 0.1235, 0, 0.1882], ["Se", "4i", 0.1185, 0, 0.4133], ["S", "4g", 0, 0.2412, 0], ["S", "4i", 0.3042, 0, 0.2472]], "relaxed_in": "r²SCAN+rVV10", "starting_structure": "a calculated one from the Open Quantum Materials Database"}, "values": {"electron_mass_mₑ": 1.2, "electron_masses_by_direction_mₑ": {"at 22° from the normal to the ab plane": 0.88, "along b": 0.99, "along [10−1]": 2.3}, "electron_density_of_states_mass_mₑ": 1.2, "effective_density_of_conduction_states_at_300_K_per_cm3": 3.2e+19, "conduction_bottom_at": "zone-boundary point k = (1, 0, −0.5)", "distance_to_the_next_conduction_band_eV": 0.69, "hole_mass_mₑ": 2.3, "hole_masses_by_direction_mₑ": {"along b": 1.7, "normal to the ab plane": 1.7, "along a": 9.3}, "hole_density_of_states_mass_mₑ": 2.6, "effective_density_of_valence_states_at_300_K_per_cm3": 1e+20, "valence_top_at": "zone-boundary point k = (1, 0, 0)", "distance_to_the_next_valence_band_eV": 0.06}, "ground_state": {"method": "r²SCAN+rVV10", "program": "dft", "energy_above_hull_meV_per_atom": 0, "magnetic_order": "none"}, "run_times": {"this_property": ["r²SCAN+rVV10 single point with band energies, 5 runs (12 atoms, 36 k-points): from 12 s (bands at 46 k-points) to 40 s (bands at 290 k-points) on 16 vCPUs (Intel Xeon), summing to 2.0 min.", "BoltzTraP2, band interpolation and Boltzmann transport (12 atoms, 5 bands, 557 irreducible k-points): 5 s on 4 vCPUs (AMD EPYC).", "Together these used 32 vCPU-minutes."]}}